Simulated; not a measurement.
{"material": "amorphous Hf₀.₉Zr₀.₁O₂ on GaN", "family": "amorphous insulators on GaN and silicon carbide", "design": {"channel": "GaN", "host": "Hf", "guest": "Zr", "share": 0.1, "nitrogen": 0}, "what": "one periodic stack of amorphous Hf₀.₉Zr₀.₁O₂ and GaN(0001), with two interfaces", "formula": "Ga120Hf32Zr3H18N120O79", "method": "Quenched from the melt with the learned potential PET-MAD, and partly relaxed in r²SCAN with the channel's inner planes held. The barriers use this stack's line-up, HSE06 edges for the channel, and dielectric-dependent PBE0 edges for the vibrating glass. The channel is two mirrored halves, whose backs are capped with hydrogen and face each other across a gap.", "check_against_measurements": {"summary": "Barriers for holes were compared with 18 photoemission values from three groups, mostly of simple oxides on GaN. A change of insulator within one group's values was 0.63 eV off, against 1.03 eV for predicting no change, but among the metal oxides alone it was hardly better than predicting no change. Barriers for electrons failed the same check (1.6 eV off, no better than no change), and oxynitrides, the interface's own dipole and the other properties are unchecked.", "properties": {"barrier for holes": {"bar": "missed, with an error in a change of 0.63 eV, where 0.5 was allowed and predicting no change gives 1.03", "least_change_taken_as_resolved": "0.65 eV"}}, "failed": {"barrier for electrons": "an error in a change of 1.63 eV, against a bar of 0.50 and 1.60 for predicting no change"}}, "known_limit": "Against 12 measured cases on GaN and SiC, ten of this method's conduction edges were within about 0.8 eV, as often high as low. MgO's was about 3 eV too low, and that of an oxide of Al and Ti 1.5 eV too high. So a change in the barrier for electrons between insulators was no better than predicting none.", "caveats": ["By our own rule, a cell is partly crystallised if its cations' strongest Bragg peak is over half a perfect crystal's. Glassy ones have 0.15 to 0.4 of it, and some lie between.", "The hybrid's gaps of these glasses can miss those of real films by about 2 eV either way. Silica's is 9.9 eV against a measured 8.9 (Afanas'ev and Stesmans, 2000), and MgO's barriers on GaN are 2.3 eV for holes and 0.1 for electrons, against a measured 1.2 and 2.8 (Supardan and colleagues, 2019)."], "against_photoemission": "This very pair wasn't compared. In the check's HfO₂ on GaN, the barrier for holes is 0.31 eV above the median of 2 series of measurements (whose values span 1.3 eV). This design may miss by another amount.", "quench_ps": 13.8, "partly_crystallised": false, "strongest_bragg_peak_of_the_cations": 0.362, "barriers_ev": {"electrons": 2.02, "holes": 0.95}, "r2scan_gap_at_one_k_point_ev": 2.421, "largest_force_left_ev_angstrom": 0.195, "structure_from_learned_potential": {"lattice_angstrom": [[9.567, 5.524, 0.0], [-9.567, 5.524, 0.0], [0.0, 0.0, 44.442]], "sites_fractional": [["Ga", 0.9978, 0.5007, 0.6314], ["Ga", 0.1641, 0.8305, 0.6295], ["Ga", 0.0002, 0.003, 0.6316], ["Ga", 0.1664, 0.3366, 0.6307], ["Ga", 0.334, 0.6682, 0.6313], ["Ga", 0.3335, 0.1637, 0.6285], ["Ga", 0.497, 0.4953, 0.6297], ["Ga", 0.6644, 0.8273, 0.6314], ["Ga", 0.5, 0.9957, 0.6324], ["Ga", 0.6646, 0.3313, 0.6317], ["Ga", 0.8347, 0.6656, 0.628], ["Ga", 0.8309, 0.1659, 0.6328], ["N", 0.1654, 0.6642, 0.6166], ["N", 0.3338, 0.9958, 0.6165], ["N", 0.1686, 0.1699, 0.6166], ["N", 0.3334, 0.5015, 0.6167], ["N", 0.5007, 0.8317, 0.6168], ["N", 0.5002, 0.3312, 0.6159], ["N", 0.6648, 0.663, 0.6162], ["N", 0.8289, 0.9977, 0.6178], ["N", 0.664, 0.163, 0.6177], ["N", 0.832, 0.4968, 0.6161], ["N", 0.0003, 0.8369, 0.6162], ["N", 0.997, 0.3327, 0.6171], ["Ga", 0.1664, 0.6659, 0.5728], ["Ga", 0.334, 0.9992, 0.5727], ["Ga", 0.1667, 0.1673, 0.5727], ["Ga", 0.3333, 0.5002, 0.5728], ["Ga", 0.5002, 0.8334, 0.5731], ["Ga", 0.5008, 0.3334, 0.5724], ["Ga", 0.6662, 0.6665, 0.5724], ["Ga", 0.8325, 0.9999, 0.5735], ["Ga", 0.6664, 0.1659, 0.5735], ["Ga", 0.8333, 0.4989, 0.5725], ["Ga", 0.0005, 0.8345, 0.5724], ["Ga", 0.9991, 0.3331, 0.5732], ["N", 0.0, 0.5, 0.5585], ["N", 0.1667, 0.8333, 0.5585], ["N", 0.0, 0.0, 0.5585], ["N", 0.1667, 0.3333, 0.5585], ["N", 0.3333, 0.6667, 0.5585], ["N", 0.3333, 0.1667, 0.5585], ["N", 0.5, 0.5, 0.5585], ["N", 0.6667, 0.8333, 0.5585], ["N", 0.5, 0.0, 0.5585], ["N", 0.6667, 0.3333, 0.5585], ["N", 0.8333, 0.6667, 0.5585], ["N", 0.8333, 0.1667, 0.5585], ["Ga", 0.0, 0.5, 0.5145], ["Ga", 0.1667, 0.8333, 0.5145], ["Ga", 0.0, 0.0, 0.5145], ["Ga", 0.1667, 0.3333, 0.5145], ["Ga", 0.3333, 0.6667, 0.5145], ["Ga", 0.3333, 0.1667, 0.5145], ["Ga", 0.5, 0.5, 0.5145], ["Ga", 0.6667, 0.8333, 0.5145], ["Ga", 0.5, 0.0, 0.5145], ["Ga", 0.6667, 0.3333, 0.5145], ["Ga", 0.8333, 0.6667, 0.5145], ["Ga", 0.8333, 0.1667, 0.5145], ["N", 0.1667, 0.6667, 0.5], ["N", 0.3333, 1.0, 0.5], ["N", 0.1667, 0.1667, 0.5], ["N", 0.3333, 0.5, 0.5], ["N", 0.5, 0.8333, 0.5], ["N", 0.5, 0.3333, 0.5], ["N", 0.6667, 0.6667, 0.5], ["N", 0.8333, 1.0, 0.5], ["N", 0.6667, 0.1667, 0.5], ["N", 0.8333, 0.5, 0.5], ["N", 0.0, 0.8333, 0.5], ["N", 1.0, 0.3333, 0.5], ["Ga", 0.1667, 0.6667, 0.456], ["Ga", 0.3333, 1.0, 0.456], ["Ga", 0.1667, 0.1667, 0.456], ["Ga", 0.3333, 0.5, 0.456], ["Ga", 0.5, 0.8333, 0.456], ["Ga", 0.5, 0.3333, 0.456], ["Ga", 0.6667, 0.6667, 0.456], ["Ga", 0.8333, 1.0, 0.456], ["Ga", 0.6667, 0.1667, 0.456], ["Ga", 0.8333, 0.5, 0.456], ["Ga", 0.0, 0.8333, 0.456], ["Ga", 1.0, 0.3333, 0.456], ["N", 0.0, 0.5, 0.4416], ["N", 0.1667, 0.8333, 0.4416], ["N", 0.0, 0.0, 0.4416], ["N", 0.1667, 0.3333, 0.4416], ["N", 0.3333, 0.6667, 0.4416], ["N", 0.3333, 0.1667, 0.4416], ["N", 0.5, 0.5, 0.4416], ["N", 0.6667, 0.8333, 0.4416], ["N", 0.5, 0.0, 0.4416], ["N", 0.6667, 0.3333, 0.4416], ["N", 0.8333, 0.6667, 0.4416], ["N", 0.8333, 0.1667, 0.4416], ["Ga", 0.0, 0.5, 0.3976], ["Ga", 0.1667, 0.8333, 0.3976], ["Ga", 0.0, 0.0, 0.3976], ["Ga", 0.1667, 0.3333, 0.3976], ["Ga", 0.3333, 0.6667, 0.3976], ["Ga", 0.3333, 0.1667, 0.3976], ["Ga", 0.5, 0.5, 0.3976], ["Ga", 0.6667, 0.8333, 0.3976], ["Ga", 0.5, 0.0, 0.3976], ["Ga", 0.6667, 0.3333, 0.3976], ["Ga", 0.8333, 0.6667, 0.3976], ["Ga", 0.8333, 0.1667, 0.3976], ["N", 0.1667, 0.6667, 0.3832], ["N", 0.3333, 1.0, 0.3832], ["N", 0.1667, 0.1667, 0.3832], ["N", 0.3333, 0.5, 0.3832], ["N", 0.5, 0.8333, 0.3832], ["N", 0.5, 0.3333, 0.3832], ["N", 0.6667, 0.6667, 0.3832], ["N", 0.8333, 1.0, 0.3832], ["N", 0.6667, 0.1667, 0.3832], ["N", 0.8333, 0.5, 0.3832], ["N", 0.0, 0.8333, 0.3832], ["N", 1.0, 0.3333, 0.3832], ["H", 0.3333, 1.0, 0.3602], ["H", 0.1667, 0.1667, 0.3602], ["H", 0.3333, 0.5, 0.3602], ["H", 0.5, 0.8333, 0.3602], ["H", 0.6667, 0.6667, 0.3602], ["H", 0.6667, 0.1667, 0.3602], ["H", 0.8333, 0.5, 0.3602], ["H", 0.0, 0.8333, 0.3602], ["H", 1.0, 0.3333, 0.3602], ["Ga", 0.999, 0.5014, 0.0004], ["Ga", 0.1687, 0.8369, 0.9993], ["Ga", 0.9952, 0.9943, 0.0017], ["Ga", 0.159, 0.3295, 0.0011], ["Ga", 0.3272, 0.6695, 0.9984], ["Ga", 0.3277, 0.1667, 0.0009], ["Ga", 0.4984, 0.502, 0.007], ["Ga", 0.6657, 0.8416, 0.9977], ["Ga", 0.4977, 0.0055, 0.998], ["Ga", 0.6647, 0.3361, 0.0013], ["Ga", 0.8335, 0.6669, 0.9988], ["Ga", 0.834, 0.1709, 0.9998], ["N", 0.164, 0.6677, 0.0148], ["N", 0.3344, 0.0046, 0.0149], ["N", 0.1615, 0.1649, 0.015], ["N", 0.3295, 0.5011, 0.0132], ["N", 0.4961, 0.8354, 0.0125], ["N", 0.4973, 0.3349, 0.0155], ["N", 0.6655, 0.672, 0.0133], ["N", 0.8311, 0.0021, 0.0148], ["N", 0.6648, 0.1685, 0.0141], ["N", 0.8317, 0.5014, 0.0146], ["N", 0.9993, 0.8303, 0.0147], ["N", 0.9977, 0.3356, 0.0156], ["Ga", 0.1662, 0.667, 0.0582], ["Ga", 0.3339, 0.0001, 0.0583], ["Ga", 0.166, 0.1662, 0.0588], ["Ga", 0.3311, 0.5004, 0.0588], ["Ga", 0.4997, 0.8341, 0.0572], ["Ga", 0.4997, 0.3319, 0.0596], ["Ga", 0.6689, 0.6697, 0.0585], ["Ga", 0.833, 0.0006, 0.0583], ["Ga", 0.6662, 0.1661, 0.0581], ["Ga", 0.8337, 0.5006, 0.0583], ["Ga", 0.0007, 0.8327, 0.0584], ["Ga", 0.9989, 0.3334, 0.0588], ["N", 0.0, 0.5, 0.0728], ["N", 0.1667, 0.8333, 0.0728], ["N", 0.0, 0.0, 0.0728], ["N", 0.1667, 0.3333, 0.0728], ["N", 0.3333, 0.6667, 0.0728], ["N", 0.3333, 0.1667, 0.0728], ["N", 0.5, 0.5, 0.0728], ["N", 0.6667, 0.8333, 0.0728], ["N", 0.5, 0.0, 0.0728], ["N", 0.6667, 0.3333, 0.0728], ["N", 0.8333, 0.6667, 0.0728], ["N", 0.8333, 0.1667, 0.0728], ["Ga", 0.0, 0.5, 0.1169], ["Ga", 0.1667, 0.8333, 0.1169], ["Ga", 0.0, 0.0, 0.1169], ["Ga", 0.1667, 0.3333, 0.1169], ["Ga", 0.3333, 0.6667, 0.1169], ["Ga", 0.3333, 0.1667, 0.1169], ["Ga", 0.5, 0.5, 0.1169], ["Ga", 0.6667, 0.8333, 0.1169], ["Ga", 0.5, 0.0, 0.1169], ["Ga", 0.6667, 0.3333, 0.1169], ["Ga", 0.8333, 0.6667, 0.1169], ["Ga", 0.8333, 0.1667, 0.1169], ["N", 0.1667, 0.6667, 0.1313], ["N", 0.3333, 1.0, 0.1313], ["N", 0.1667, 0.1667, 0.1313], ["N", 0.3333, 0.5, 0.1313], ["N", 0.5, 0.8333, 0.1313], ["N", 0.5, 0.3333, 0.1313], ["N", 0.6667, 0.6667, 0.1313], ["N", 0.8333, 1.0, 0.1313], ["N", 0.6667, 0.1667, 0.1313], ["N", 0.8333, 0.5, 0.1313], ["N", 0.0, 0.8333, 0.1313], ["N", 1.0, 0.3333, 0.1313], ["Ga", 0.1667, 0.6667, 0.1753], ["Ga", 0.3333, 1.0, 0.1753], ["Ga", 0.1667, 0.1667, 0.1753], ["Ga", 0.3333, 0.5, 0.1753], ["Ga", 0.5, 0.8333, 0.1753], ["Ga", 0.5, 0.3333, 0.1753], ["Ga", 0.6667, 0.6667, 0.1753], ["Ga", 0.8333, 1.0, 0.1753], ["Ga", 0.6667, 0.1667, 0.1753], ["Ga", 0.8333, 0.5, 0.1753], ["Ga", 0.0, 0.8333, 0.1753], ["Ga", 1.0, 0.3333, 0.1753], ["N", 0.0, 0.5, 0.1897], ["N", 0.1667, 0.8333, 0.1897], ["N", 0.0, 0.0, 0.1897], ["N", 0.1667, 0.3333, 0.1897], ["N", 0.3333, 0.6667, 0.1897], ["N", 0.3333, 0.1667, 0.1897], ["N", 0.5, 0.5, 0.1897], ["N", 0.6667, 0.8333, 0.1897], ["N", 0.5, 0.0, 0.1897], ["N", 0.6667, 0.3333, 0.1897], ["N", 0.8333, 0.6667, 0.1897], ["N", 0.8333, 0.1667, 0.1897], ["Ga", 0.0, 0.5, 0.2338], ["Ga", 0.1667, 0.8333, 0.2338], ["Ga", 0.0, 0.0, 0.2338], ["Ga", 0.1667, 0.3333, 0.2338], ["Ga", 0.3333, 0.6667, 0.2338], ["Ga", 0.3333, 0.1667, 0.2338], ["Ga", 0.5, 0.5, 0.2338], ["Ga", 0.6667, 0.8333, 0.2338], ["Ga", 0.5, 0.0, 0.2338], ["Ga", 0.6667, 0.3333, 0.2338], ["Ga", 0.8333, 0.6667, 0.2338], ["Ga", 0.8333, 0.1667, 0.2338], ["N", 0.1667, 0.6667, 0.2482], ["N", 0.3333, 1.0, 0.2482], ["N", 0.1667, 0.1667, 0.2482], ["N", 0.3333, 0.5, 0.2482], ["N", 0.5, 0.8333, 0.2482], ["N", 0.5, 0.3333, 0.2482], ["N", 0.6667, 0.6667, 0.2482], ["N", 0.8333, 1.0, 0.2482], ["N", 0.6667, 0.1667, 0.2482], ["N", 0.8333, 0.5, 0.2482], ["N", 0.0, 0.8333, 0.2482], ["N", 1.0, 0.3333, 0.2482], ["H", 0.3333, 1.0, 0.2711], ["H", 0.1667, 0.1667, 0.2711], ["H", 0.3333, 0.5, 0.2711], ["H", 0.5, 0.8333, 0.2711], ["H", 0.6667, 0.6667, 0.2711], ["H", 0.6667, 0.1667, 0.2711], ["H", 0.8333, 0.5, 0.2711], ["H", 0.0, 0.8333, 0.2711], ["H", 1.0, 0.3333, 0.2711], ["O", 0.3145, 0.3195, 0.8354], ["O", 0.5253, 0.8955, 0.9068], ["Hf", 0.3098, 0.5038, 0.8242], ["O", 0.6538, 0.3486, 0.9597], ["O", 0.6873, 0.623, 0.7719], ["Hf", 0.1423, 0.9461, 0.8816], ["O", 0.128, 0.3159, 0.9601], ["Hf", 0.7057, 0.7044, 0.816], ["O", 0.0042, 0.4792, 0.902], ["O", 0.166, 0.7849, 0.9], ["O", 0.1618, 0.3638, 0.6721], ["O", 0.4407, 0.0747, 0.7861], ["O", 0.7544, 0.107, 0.8771], ["O", 0.6729, 0.3277, 0.6725], ["Hf", 0.8132, 0.3383, 0.701], ["O", 0.996, 0.4927, 0.9588], ["O", 0.8454, 0.1924, 0.6748], ["O", 0.3331, 0.674, 0.6731], ["O", 0.136, 0.9074, 0.7221], ["O", 0.4529, 0.848, 0.7828], ["Hf", 0.9934, 0.713, 0.7029], ["O", 0.9365, 0.1886, 0.8339], ["Hf", 0.1666, 0.4862, 0.9311], ["O", 0.9813, 0.8939, 0.7702], ["O", 0.4738, 0.3228, 0.8988], ["O", 0.9998, 0.5196, 0.674], ["Hf", 0.7065, 0.0411, 0.9288], ["O", 0.4361, 0.545, 0.8655], ["Hf", 0.7528, 0.0211, 0.8292], ["Hf", 0.5011, 0.7529, 0.8752], ["O", 0.9861, 0.9744, 0.9604], ["Hf", 0.9339, 0.3096, 0.8659], ["O", 0.7046, 0.1008, 0.7948], ["O", 0.6344, 0.7027, 0.9047], ["O", 0.8373, 0.666, 0.6693], ["Hf", 0.5835, 0.0551, 0.7605], ["O", 0.3908, 0.039, 0.9029], ["Zr", 0.1494, 0.0644, 0.7474], ["O", 0.5013, 0.6153, 0.8053], ["O", 0.0517, 0.2776, 0.9007], ["O", 0.2953, 0.6572, 0.9002], ["Hf", 0.3773, 0.9186, 0.8177], ["Hf", 0.4785, 0.1992, 0.9337], ["O", 0.4975, 0.4762, 0.6715], ["O", 0.214, 0.8572, 0.96], ["O", 0.1263, 0.6565, 0.7253], ["Hf", 0.0109, 0.1871, 0.6977], ["O", 0.8518, 0.7696, 0.7192], ["Hf", 0.827, 0.4389, 0.9311], ["Hf", 0.8029, 0.4763, 0.8245], ["O", 0.2627, 0.5484, 0.7827], ["O", 0.8214, 0.6609, 0.9579], ["Hf", 0.7086, 0.4461, 0.7581], ["O", 0.2097, 0.2487, 0.7188], ["Hf", 0.2551, 0.3295, 0.8816], ["Zr", 0.322, 0.9798, 0.6972], ["O", 0.6839, 0.8688, 0.9566], ["Zr", 0.4627, 0.5526, 0.7609], ["O", 0.182, 0.134, 0.9015], ["Hf", 0.1666, 0.5259, 0.6988], ["Hf", 0.2688, 0.7155, 0.7611], ["Hf", 0.3941, 0.3022, 0.7016], ["O", 0.3338, 0.6993, 0.8414], ["Hf", 0.3289, 0.8397, 0.9294], ["O", 0.2129, 0.0809, 0.7901], ["O", 0.7333, 0.3017, 0.8517], ["O", 0.3955, 0.8898, 0.729], ["O", 0.6357, 0.7827, 0.673], ["O", 0.7737, 0.5381, 0.9034], ["O", 0.3497, 0.1527, 0.6702], ["O", 0.348, 0.6184, 0.7281], ["O", 0.3117, 0.4376, 0.9178], ["O", 0.8614, 0.0101, 0.9154], ["Hf", 0.5759, 0.13, 0.8719], ["O", 0.4838, 0.9639, 0.6744], ["O", 0.1918, 0.8359, 0.845], ["O", 0.6106, 0.3553, 0.7978], ["O", 0.6634, 0.5318, 0.8442], ["O", 0.3693, 0.1406, 0.7275], ["O", 0.1609, 0.4329, 0.8573], ["O", 0.3009, 0.6594, 0.9569], ["O", 0.8334, 0.5203, 0.7194], ["O", 0.6799, 0.2315, 0.9134], ["O", 0.6685, 0.965, 0.7322], ["O", 0.6765, 0.8181, 0.849], ["O", 0.8351, 0.1774, 0.9586], ["O", 0.7673, 0.893, 0.795], ["Hf", 0.1543, 0.6472, 0.8679], ["Hf", 0.0676, 0.8748, 0.809], ["O", 0.4226, 0.1126, 0.8417], ["O", 0.3787, 0.3608, 0.7744], ["O", 0.8701, 0.4941, 0.7826], ["O", 0.6026, 0.7185, 0.7288], ["O", 0.5078, 0.0245, 0.9556], ["Hf", 0.8003, 0.8765, 0.7496], ["Hf", 0.6711, 0.6339, 0.6953], ["Hf", 0.0507, 0.1403, 0.933], ["O", 0.5531, 0.4603, 0.7262], ["O", 0.9634, 0.8466, 0.9014], ["O", 0.1935, 0.803, 0.7889], ["O", 0.681, 0.2532, 0.7379], ["O", 0.1568, 0.829, 0.6713], ["O", 0.9608, 0.0636, 0.7353], ["Hf", 0.4019, 0.2325, 0.8068], ["O", 0.5399, 0.9555, 0.8466], ["O", 0.8889, 0.6997, 0.8198], ["O", 0.335, 0.1885, 0.9602], ["Hf", 0.5056, 0.8127, 0.7037], ["Hf", 0.6005, 0.5206, 0.8863], ["Hf", 0.817, 0.8068, 0.931], ["O", 0.0659, 0.9799, 0.8444], ["O", 0.007, 0.0458, 0.671], ["O", 0.0018, 0.3551, 0.7186], ["O", 0.9824, 0.5079, 0.844]]}, "structure_after_r2scan": {"lattice_angstrom": [[9.567, 5.524, 0.0], [-9.567, 5.524, 0.0], [0.0, 0.0, 44.442]], "sites_fractional": [["Ga", 0.0031, 0.501, 0.6315], ["Ga", 0.169, 0.8312, 0.6295], ["Ga", 0.0044, 0.0032, 0.6316], ["Ga", 0.1713, 0.3368, 0.6305], ["Ga", 0.3387, 0.6685, 0.6311], ["Ga", 0.3381, 0.1637, 0.6289], ["Ga", 0.5018, 0.4957, 0.6301], ["Ga", 0.6691, 0.8271, 0.6313], ["Ga", 0.5054, 0.9957, 0.6322], ["Ga", 0.6696, 0.3316, 0.6321], ["Ga", 0.8397, 0.6654, 0.6282], ["Ga", 0.8363, 0.1666, 0.6329], ["N", 0.17, 0.6648, 0.6165], ["N", 0.3386, 0.9962, 0.6165], ["N", 0.173, 0.1699, 0.6166], ["N", 0.3385, 0.5019, 0.6166], ["N", 0.5055, 0.8317, 0.6167], ["N", 0.5045, 0.3312, 0.6161], ["N", 0.6697, 0.6627, 0.6162], ["N", 0.8333, 0.9982, 0.6179], ["N", 0.669, 0.1637, 0.6178], ["N", 0.8367, 0.4966, 0.6161], ["N", 0.0047, 0.8371, 0.6163], ["N", 0.0017, 0.3332, 0.6171], ["Ga", 0.1669, 0.6659, 0.5728], ["Ga", 0.3346, 0.9993, 0.5727], ["Ga", 0.1673, 0.1673, 0.5729], ["Ga", 0.3339, 0.5004, 0.5729], ["Ga", 0.5008, 0.8334, 0.573], ["Ga", 0.5013, 0.3334, 0.5726], ["Ga", 0.6667, 0.6664, 0.5726], ["Ga", 0.833, 0.0001, 0.5736], ["Ga", 0.667, 0.1661, 0.5737], ["Ga", 0.8336, 0.4987, 0.5727], ["Ga", 0.0009, 0.8347, 0.5726], ["Ga", 0.9997, 0.3332, 0.5733], ["N", 0.0, 0.5, 0.5585], ["N", 0.1667, 0.8333, 0.5585], ["N", 0.0, 0.0, 0.5585], ["N", 0.1667, 0.3333, 0.5585], ["N", 0.3333, 0.6667, 0.5585], ["N", 0.3333, 0.1667, 0.5585], ["N", 0.5, 0.5, 0.5585], ["N", 0.6667, 0.8333, 0.5585], ["N", 0.5, 0.0, 0.5585], ["N", 0.6667, 0.3333, 0.5585], ["N", 0.8333, 0.6667, 0.5585], ["N", 0.8333, 0.1667, 0.5585], ["Ga", 0.0, 0.5, 0.5145], ["Ga", 0.1667, 0.8333, 0.5145], ["Ga", 0.0, 0.0, 0.5145], ["Ga", 0.1667, 0.3333, 0.5145], ["Ga", 0.3333, 0.6667, 0.5145], ["Ga", 0.3333, 0.1667, 0.5145], ["Ga", 0.5, 0.5, 0.5145], ["Ga", 0.6667, 0.8333, 0.5145], ["Ga", 0.5, 0.0, 0.5145], ["Ga", 0.6667, 0.3333, 0.5145], ["Ga", 0.8333, 0.6667, 0.5145], ["Ga", 0.8333, 0.1667, 0.5145], ["N", 0.1667, 0.6667, 0.5], ["N", 0.3333, 1.0, 0.5], ["N", 0.1667, 0.1667, 0.5], ["N", 0.3333, 0.5, 0.5], ["N", 0.5, 0.8333, 0.5], ["N", 0.5, 0.3333, 0.5], ["N", 0.6667, 0.6667, 0.5], ["N", 0.8333, 1.0, 0.5], ["N", 0.6667, 0.1667, 0.5], ["N", 0.8333, 0.5, 0.5], ["N", 0.0, 0.8333, 0.5], ["N", 1.0, 0.3333, 0.5], ["Ga", 0.1667, 0.6667, 0.456], ["Ga", 0.3333, 1.0, 0.456], ["Ga", 0.1667, 0.1667, 0.456], ["Ga", 0.3333, 0.5, 0.456], ["Ga", 0.5, 0.8333, 0.456], ["Ga", 0.5, 0.3333, 0.456], ["Ga", 0.6667, 0.6667, 0.456], ["Ga", 0.8333, 1.0, 0.456], ["Ga", 0.6667, 0.1667, 0.456], ["Ga", 0.8333, 0.5, 0.456], ["Ga", 0.0, 0.8333, 0.456], ["Ga", 1.0, 0.3333, 0.456], ["N", 0.0, 0.5, 0.4416], ["N", 0.1667, 0.8333, 0.4416], ["N", 0.0, 0.0, 0.4416], ["N", 0.1667, 0.3333, 0.4416], ["N", 0.3333, 0.6667, 0.4416], ["N", 0.3333, 0.1667, 0.4416], ["N", 0.5, 0.5, 0.4416], ["N", 0.6667, 0.8333, 0.4416], ["N", 0.5, 0.0, 0.4416], ["N", 0.6667, 0.3333, 0.4416], ["N", 0.8333, 0.6667, 0.4416], ["N", 0.8333, 0.1667, 0.4416], ["Ga", 0.0, 0.5, 0.3976], ["Ga", 0.1667, 0.8333, 0.3976], ["Ga", 0.0, 0.0, 0.3976], ["Ga", 0.1667, 0.3333, 0.3976], ["Ga", 0.3333, 0.6667, 0.3976], ["Ga", 0.3333, 0.1667, 0.3976], ["Ga", 0.5, 0.5, 0.3976], ["Ga", 0.6667, 0.8333, 0.3976], ["Ga", 0.5, 0.0, 0.3976], ["Ga", 0.6667, 0.3333, 0.3976], ["Ga", 0.8333, 0.6667, 0.3976], ["Ga", 0.8333, 0.1667, 0.3976], ["N", 0.1667, 0.6667, 0.3832], ["N", 0.3333, 1.0, 0.3832], ["N", 0.1667, 0.1667, 0.3832], ["N", 0.3333, 0.5, 0.3832], ["N", 0.5, 0.8333, 0.3832], ["N", 0.5, 0.3333, 0.3832], ["N", 0.6667, 0.6667, 0.3832], ["N", 0.8333, 1.0, 0.3832], ["N", 0.6667, 0.1667, 0.3832], ["N", 0.8333, 0.5, 0.3832], ["N", 0.0, 0.8333, 0.3832], ["N", 1.0, 0.3333, 0.3832], ["H", 0.3333, 1.0, 0.3602], ["H", 0.1667, 0.1667, 0.3602], ["H", 0.3333, 0.5, 0.3602], ["H", 0.5, 0.8333, 0.3602], ["H", 0.6667, 0.6667, 0.3602], ["H", 0.6667, 0.1667, 0.3602], ["H", 0.8333, 0.5, 0.3602], ["H", 0.0, 0.8333, 0.3602], ["H", 1.0, 0.3333, 0.3602], ["Ga", 0.9991, 0.503, 0.0007], ["Ga", 0.1667, 0.8358, 0.9986], ["Ga", 0.996, 0.9983, 0.0029], ["Ga", 0.1558, 0.3252, 0.9993], ["Ga", 0.3266, 0.6683, 0.9995], ["Ga", 0.3271, 0.1656, 0.0002], ["Ga", 0.4971, 0.5017, 0.0069], ["Ga", 0.6649, 0.8395, 0.9999], ["Ga", 0.4952, 0.0007, 0.9989], ["Ga", 0.6597, 0.3327, 0.9993], ["Ga", 0.8322, 0.6685, 0.9999], ["Ga", 0.8307, 0.175, 0.0001], ["N", 0.1635, 0.6686, 0.0151], ["N", 0.3322, 0.0029, 0.0146], ["N", 0.1638, 0.1672, 0.0153], ["N", 0.3262, 0.4977, 0.013], ["N", 0.4951, 0.8329, 0.0138], ["N", 0.4956, 0.3342, 0.0149], ["N", 0.6635, 0.6707, 0.0146], ["N", 0.8304, 0.006, 0.015], ["N", 0.66, 0.1673, 0.0146], ["N", 0.828, 0.4991, 0.0138], ["N", 0.9996, 0.8317, 0.0151], ["N", 0.9982, 0.3359, 0.0153], ["Ga", 0.1659, 0.6674, 0.0583], ["Ga", 0.3333, 0.9999, 0.058], ["Ga", 0.1667, 0.1671, 0.0587], ["Ga", 0.3303, 0.4996, 0.0585], ["Ga", 0.4993, 0.8338, 0.0578], ["Ga", 0.4998, 0.3317, 0.059], ["Ga", 0.6682, 0.669, 0.059], ["Ga", 0.833, 0.0015, 0.0585], ["Ga", 0.6654, 0.1663, 0.0581], ["Ga", 0.8327, 0.4997, 0.0579], ["Ga", 0.0011, 0.8328, 0.0584], ["Ga", 0.9994, 0.3334, 0.0585], ["N", 0.0, 0.5, 0.0728], ["N", 0.1667, 0.8333, 0.0728], ["N", 0.0, 0.0, 0.0728], ["N", 0.1667, 0.3333, 0.0728], ["N", 0.3333, 0.6667, 0.0728], ["N", 0.3333, 0.1667, 0.0728], ["N", 0.5, 0.5, 0.0728], ["N", 0.6667, 0.8333, 0.0728], ["N", 0.5, 0.0, 0.0728], ["N", 0.6667, 0.3333, 0.0728], ["N", 0.8333, 0.6667, 0.0728], ["N", 0.8333, 0.1667, 0.0728], ["Ga", 0.0, 0.5, 0.1169], ["Ga", 0.1667, 0.8333, 0.1169], ["Ga", 0.0, 0.0, 0.1169], ["Ga", 0.1667, 0.3333, 0.1169], ["Ga", 0.3333, 0.6667, 0.1169], ["Ga", 0.3333, 0.1667, 0.1169], ["Ga", 0.5, 0.5, 0.1169], ["Ga", 0.6667, 0.8333, 0.1169], ["Ga", 0.5, 0.0, 0.1169], ["Ga", 0.6667, 0.3333, 0.1169], ["Ga", 0.8333, 0.6667, 0.1169], ["Ga", 0.8333, 0.1667, 0.1169], ["N", 0.1667, 0.6667, 0.1313], ["N", 0.3333, 1.0, 0.1313], ["N", 0.1667, 0.1667, 0.1313], ["N", 0.3333, 0.5, 0.1313], ["N", 0.5, 0.8333, 0.1313], ["N", 0.5, 0.3333, 0.1313], ["N", 0.6667, 0.6667, 0.1313], ["N", 0.8333, 1.0, 0.1313], ["N", 0.6667, 0.1667, 0.1313], ["N", 0.8333, 0.5, 0.1313], ["N", 0.0, 0.8333, 0.1313], ["N", 1.0, 0.3333, 0.1313], ["Ga", 0.1667, 0.6667, 0.1753], ["Ga", 0.3333, 1.0, 0.1753], ["Ga", 0.1667, 0.1667, 0.1753], ["Ga", 0.3333, 0.5, 0.1753], ["Ga", 0.5, 0.8333, 0.1753], ["Ga", 0.5, 0.3333, 0.1753], ["Ga", 0.6667, 0.6667, 0.1753], ["Ga", 0.8333, 1.0, 0.1753], ["Ga", 0.6667, 0.1667, 0.1753], ["Ga", 0.8333, 0.5, 0.1753], ["Ga", 0.0, 0.8333, 0.1753], ["Ga", 1.0, 0.3333, 0.1753], ["N", 0.0, 0.5, 0.1897], ["N", 0.1667, 0.8333, 0.1897], ["N", 0.0, 0.0, 0.1897], ["N", 0.1667, 0.3333, 0.1897], ["N", 0.3333, 0.6667, 0.1897], ["N", 0.3333, 0.1667, 0.1897], ["N", 0.5, 0.5, 0.1897], ["N", 0.6667, 0.8333, 0.1897], ["N", 0.5, 0.0, 0.1897], ["N", 0.6667, 0.3333, 0.1897], ["N", 0.8333, 0.6667, 0.1897], ["N", 0.8333, 0.1667, 0.1897], ["Ga", 0.0, 0.5, 0.2338], ["Ga", 0.1667, 0.8333, 0.2338], ["Ga", 0.0, 0.0, 0.2338], ["Ga", 0.1667, 0.3333, 0.2338], ["Ga", 0.3333, 0.6667, 0.2338], ["Ga", 0.3333, 0.1667, 0.2338], ["Ga", 0.5, 0.5, 0.2338], ["Ga", 0.6667, 0.8333, 0.2338], ["Ga", 0.5, 0.0, 0.2338], ["Ga", 0.6667, 0.3333, 0.2338], ["Ga", 0.8333, 0.6667, 0.2338], ["Ga", 0.8333, 0.1667, 0.2338], ["N", 0.1667, 0.6667, 0.2482], ["N", 0.3333, 1.0, 0.2482], ["N", 0.1667, 0.1667, 0.2482], ["N", 0.3333, 0.5, 0.2482], ["N", 0.5, 0.8333, 0.2482], ["N", 0.5, 0.3333, 0.2482], ["N", 0.6667, 0.6667, 0.2482], ["N", 0.8333, 1.0, 0.2482], ["N", 0.6667, 0.1667, 0.2482], ["N", 0.8333, 0.5, 0.2482], ["N", 0.0, 0.8333, 0.2482], ["N", 1.0, 0.3333, 0.2482], ["H", 0.3333, 1.0, 0.2711], ["H", 0.1667, 0.1667, 0.2711], ["H", 0.3333, 0.5, 0.2711], ["H", 0.5, 0.8333, 0.2711], ["H", 0.6667, 0.6667, 0.2711], ["H", 0.6667, 0.1667, 0.2711], ["H", 0.8333, 0.5, 0.2711], ["H", 0.0, 0.8333, 0.2711], ["H", 1.0, 0.3333, 0.2711], ["O", 0.3465, 0.3307, 0.8352], ["O", 0.5429, 0.9051, 0.9033], ["Hf", 0.3382, 0.5119, 0.8245], ["O", 0.6393, 0.3342, 0.9578], ["O", 0.711, 0.6244, 0.7713], ["Hf", 0.1777, 0.9568, 0.882], ["O", 0.1206, 0.3013, 0.958], ["Hf", 0.734, 0.708, 0.8149], ["O", 0.9957, 0.42, 0.9055], ["O", 0.1574, 0.7728, 0.8984], ["O", 0.1727, 0.3638, 0.6718], ["O", 0.4668, 0.0812, 0.7854], ["O", 0.7895, 0.1124, 0.8708], ["O", 0.6832, 0.3301, 0.673], ["Hf", 0.829, 0.3415, 0.7005], ["O", 0.0011, 0.496, 0.9595], ["O", 0.8575, 0.1938, 0.6747], ["O", 0.3427, 0.6742, 0.6727], ["O", 0.1527, 0.9103, 0.7223], ["O", 0.4745, 0.8493, 0.7811], ["Hf", 0.0093, 0.7151, 0.7029], ["O", 0.9717, 0.2032, 0.8277], ["Hf", 0.1773, 0.4845, 0.9322], ["O", 0.0038, 0.8992, 0.7703], ["O", 0.4968, 0.3477, 0.8975], ["O", 0.0123, 0.5201, 0.674], ["Hf", 0.6948, 0.0348, 0.9337], ["O", 0.4684, 0.559, 0.867], ["Hf", 0.7888, 0.0317, 0.8257], ["Hf", 0.543, 0.7701, 0.8728], ["O", 0.9963, 0.9887, 0.9626], ["Hf", 0.9694, 0.3074, 0.8634], ["O", 0.7291, 0.1039, 0.7917], ["O", 0.6738, 0.7245, 0.9038], ["O", 0.8493, 0.6635, 0.6693], ["Hf", 0.6037, 0.0576, 0.7586], ["O", 0.3844, 0.0217, 0.9036], ["Zr", 0.1694, 0.069, 0.7478], ["O", 0.5284, 0.6162, 0.8056], ["O", 0.084, 0.2454, 0.8918], ["O", 0.2994, 0.6584, 0.9017], ["Hf", 0.406, 0.9235, 0.8163], ["Hf", 0.4652, 0.2015, 0.9288], ["O", 0.509, 0.4776, 0.6716], ["O", 0.2068, 0.845, 0.9591], ["O", 0.1433, 0.6587, 0.7253], ["Hf", 0.0255, 0.1886, 0.6977], ["O", 0.8686, 0.7719, 0.7186], ["Hf", 0.8306, 0.3939, 0.9327], ["Hf", 0.8311, 0.4812, 0.8248], ["O", 0.29, 0.5527, 0.783], ["O", 0.8165, 0.684, 0.9601], ["Hf", 0.7309, 0.4477, 0.7586], ["O", 0.2275, 0.2498, 0.718], ["Hf", 0.2985, 0.3454, 0.8817], ["Zr", 0.3359, 0.98, 0.697], ["O", 0.6866, 0.871, 0.959], ["Zr", 0.485, 0.5546, 0.761], ["O", 0.2497, 0.1541, 0.9016], ["Hf", 0.1812, 0.5264, 0.6989], ["Hf", 0.288, 0.7159, 0.7606], ["Hf", 0.4137, 0.303, 0.7019], ["O", 0.3678, 0.7102, 0.8409], ["Hf", 0.3279, 0.8329, 0.9293], ["O", 0.2371, 0.0838, 0.7905], ["O", 0.7603, 0.3062, 0.8511], ["O", 0.4105, 0.889, 0.7284], ["O", 0.647, 0.7818, 0.6727], ["O", 0.7922, 0.5183, 0.9075], ["O", 0.3601, 0.1524, 0.6701], ["O", 0.3635, 0.6171, 0.7276], ["O", 0.3223, 0.4404, 0.9199], ["O", 0.8684, 0.0369, 0.921], ["Hf", 0.6109, 0.1298, 0.8691], ["O", 0.4957, 0.9642, 0.674], ["O", 0.2281, 0.8472, 0.8446], ["O", 0.6356, 0.3631, 0.7992], ["O", 0.7001, 0.5448, 0.8456], ["O", 0.3887, 0.1412, 0.7274], ["O", 0.1938, 0.4513, 0.8579], ["O", 0.3043, 0.6556, 0.9583], ["O", 0.8527, 0.5234, 0.7199], ["O", 0.6638, 0.2021, 0.9123], ["O", 0.6867, 0.9669, 0.7302], ["O", 0.7148, 0.8285, 0.8477], ["O", 0.8087, 0.2052, 0.9598], ["O", 0.7882, 0.8921, 0.7932], ["Hf", 0.1865, 0.6585, 0.8655], ["Hf", 0.0949, 0.8805, 0.8087], ["O", 0.4511, 0.1164, 0.8418], ["O", 0.4058, 0.3609, 0.7733], ["O", 0.8933, 0.4942, 0.7827], ["O", 0.619, 0.7195, 0.7289], ["O", 0.5029, 0.9972, 0.9568], ["Hf", 0.8209, 0.8804, 0.7485], ["Hf", 0.6853, 0.6339, 0.6954], ["Hf", 0.0799, 0.129, 0.9281], ["O", 0.5742, 0.4632, 0.7259], ["O", 0.0156, 0.9207, 0.9085], ["O", 0.2165, 0.8039, 0.7891], ["O", 0.6993, 0.2565, 0.7375], ["O", 0.1691, 0.8302, 0.671], ["O", 0.9807, 0.0672, 0.7353], ["Hf", 0.4276, 0.2367, 0.8068], ["O", 0.5725, 0.9576, 0.8428], ["O", 0.9173, 0.7042, 0.8187], ["O", 0.3291, 0.1789, 0.9593], ["Hf", 0.5195, 0.8114, 0.7034], ["Hf", 0.6469, 0.5406, 0.8877], ["Hf", 0.8356, 0.8336, 0.9341], ["O", 0.0898, 0.9785, 0.8453], ["O", 0.0147, 0.0436, 0.6711], ["O", 0.0156, 0.3556, 0.7184], ["O", 0.0085, 0.515, 0.846]]}, "definitions": "The barrier for holes is the channel's valence edge less the insulator's, and that for electrons is the insulator's conduction edge less the channel's. By our own rule, the glass's valence edge passes over one filled level for every 20 anions, which in oxides usually puts it 0.2 to 0.7 eV under the highest, and with nitrogen can put it further. Its conduction edge passes over up to as many empty levels that are spread over fewer than ten atoms.", "run_times": ["r²SCAN and HSE06 on the channel's crystal (4 atoms): 11 s on 16 vCPUs (Intel Xeon).", "melt, quench and vibrations of the glass with PET-MAD, 6 runs (99 atoms): 1,699 to 2,197 s each on 4 vCPUs (AMD EPYC).", "r²SCAN relaxation of the glass in the DFT code, 6 runs (99 atoms): 256 to 1,039 s each on 16 vCPUs (AMD EPYC, Intel Xeon).", "levels of the glass in the DFT code, once with HSE06 and twice with dielectric-dependent PBE0, 6 runs (99 atoms): 452 to 1,726 s each on 16 vCPUs (AMD EPYC, Intel Xeon).", "melt and quench of the insulator on the channel with PET-MAD, 10 runs (282 atoms): 1,193 to 2,092 s each on 16 vCPUs (AMD EPYC).", "r²SCAN relaxation of the stack in the DFT code, 10 runs (372 atoms): 417 to 1,278 s each on 16 vCPUs (AMD EPYC, Intel Xeon)."]}